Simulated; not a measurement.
{"formula": "Cs3ICl6", "space_group": "Pbam", "property": "orbital make-up of the electronic states", "method": {"name": "r²SCAN+rVV10, with Löwdin's projections of the states", "program": "our DFT code", "known_error": "In our tests on 61 crystals, our DFT code and VASP agreed within 0.05 eV on a centre and 1 point on a share nine times in ten, but another choice of orbitals often changes a share by 10 to 60% of itself, and typically moves a centre by 0.1 eV, or by 0.3 for an early metal's d and 0.7 for a metal's p."}, "notes": ["Our DFT code projects the states on free atoms' orbitals, made orthogonal by Löwdin's method, and our own script averages over energy, so counts and shares are approximate.", "A shell's centre is the mean energy of the middle 80% of its filled states, over all its element's atoms, and its marks are the means around their 10% and 90% points. Its count includes its share of the bonds, so a formally empty shell has one too.", "Energies are from the valence-band top, and states are counted down to −17 eV. A shell may have gaps between its marks, so its centre is a mean and needn't be a level. Weight in a distant band can pull a mark far out, and the centre too.", "The shares of the highest filled and the lowest empty state are means over any states that are degenerate with them. Those within 0.3 eV can differ, since a flatter band nearby can outweigh that state.", "The rest of the states lies in shells that aren't named, such as most elements' outer s, or in no orbital, as between the atoms. Most metals' empty p shells aren't projected on, so their neighbours' counts and shares take in part of that weight.", "The empty d shell of Cs isn't projected on, so the other atoms' shares take in part of that weight.", "These states are calculated without spin–orbit coupling, which would split Cs 5p and I 5p.", "The remaining notes are on the crystal's structure and ground state.", "The gap of a halide in r²SCAN+rVV10 is typically 25 to 35% too narrow, by our tests.", "With spin–orbit coupling a gap in r²SCAN+rVV10 is usually too narrow, so it needn't be nearer the real one than the gap without."], "structure": {"cell": {"a": 9.919, "b": 16.909, "c": 4.224}, "sites": [["Cs", "2a", 0, 0, 0], ["Cs", "4g", 0.2237, 0.2691, 0], ["I", "2d", 0, 0.5, 0.5], ["Cl", "4h", 0.009, 0.164, 0.5], ["Cl", "4h", 0.0746, 0.6425, 0.5], ["Cl", "4h", 0.2373, 0.4452, 0.5]], "relaxed_in": "r²SCAN+rVV10", "starting_structure": "a calculated one from the Alexandria database"}, "values": {"filled_shells": {"Cs 5p": {"electrons_per_atom": 6.0, "centre_eV": -6.46, "lower_mark_eV": -6.8, "upper_mark_eV": -6.1}, "I 5p": {"electrons_per_atom": 4.0, "centre_eV": null, "lower_mark_eV": null, "upper_mark_eV": -0.5}, "Cl 3p": {"electrons_per_atom": 5.6, "centre_eV": -1.5, "lower_mark_eV": -3.9, "upper_mark_eV": -0.2}}, "shares_within_0.3_eV_of_the_valence_band_top_percent": {"Cl 3p": 96, "I 5p": 1, "the rest": 3}, "shares_within_0.3_eV_of_the_conduction_band_bottom_percent": {"Cl 3p": 47, "I 5p": 46, "the rest": 7}, "shares_of_the_highest_filled_state_percent": {"Cl 3p": 95, "I 5p": 4, "the rest": 1}, "shares_of_the_lowest_empty_state_percent": {"Cl 3p": 48, "I 5p": 45, "the rest": 7}}, "ground_state": {"method": "r²SCAN+rVV10", "program": "our DFT code", "energy_above_hull_meV_per_atom": 35, "magnetic_order": "none"}, "notes_on_the_results": {"notes": ["Part of I 5p lies far down, among the s bands, which pull its lower mark down to −9.0 eV, and can pull its centre too, which comes out at −3.92 eV, so neither is given as a value.", "The highest energy at which Cs 5p holds most of the states is −6.00 eV, and the next band begins 0.50 eV above that.", "The remaining notes are on the crystal's structure and ground state.", "The crystal's relaxation began in space group P2_1/c with 20 atoms in the primitive cell, and ended within 0.03 Å of the higher symmetry of space group Pbam."]}, "run_times": {"this_property": ["Our DFT code, r²SCAN+rVV10 single point with density of states (20 atoms, 54 k-points, 312-point k-mesh for the density of states): 1.8 min on 16 vCPUs (Intel Xeon)."]}}